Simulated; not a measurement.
{"formula": "YScSbSe", "space_group": "R3m", "property": "relaxed structure and formation energy", "method": {"name": "r²SCAN+rVV10", "program": "dft"}, "notes": ["A learned potential took the relaxation's first steps, and DFT finished it. No distortion of lower symmetry was looked for, except any that an order of spins or orbitals brings, so the crystal may be unstable against one.", "The values with spin–orbit coupling rest on a further run, with no atom moved and the spins started along c. All the others leave it out.", "The hull is built from a list of measured and predicted phases of these elements, in the same method. Most of those were relaxed by a learned potential and then loosely by DFT, which in a few left the potential's cell as it was.", "In our tests the cohesive energies of 22 transition metals missed by 0.4 eV per atom on average, and a compound carries its elements' errors in proportion.", "The states at the Fermi level are averaged over about 0.1 eV.", "Our list of phases has no other structure of this formula, so none was compared."], "caution": "Some of these results are doubtful; see the notes after them.", "values": {"formation_energy_eV_per_atom": -1.535, "energy_above_hull_meV_per_atom": 104, "cohesive_energy_eV_per_atom": 5.05, "band_gap_eV": 0.0, "states_at_fermi_level_per_eV_per_atom": 0.46, "unenhanced_sommerfeld_coefficient_mJ_per_K2_per_mol_of_atoms": 1.09, "density_g_per_cm3": 5.61, "volume_Å3_per_atom": 24.77, "magnetic_order": "ferromagnetic", "kind_of_order_is_decided_in_this_method": false, "net_moment_μB_per_formula_unit": 0.63, "formation_energy_with_spin_orbit_eV_per_atom": -1.535, "band_gap_with_spin_orbit_eV": 0.0, "states_at_fermi_level_with_spin_orbit_per_eV_per_atom": 0.46, "dimensions_of_bonding": 3, "is_polar": true, "nearest_neighbours_Å": {"Sc–Se": 2.76, "Sc–Sb": 2.91, "Y–Se": 2.95}, "neighbours": {"Y": "3 Se at 2.95 Å and 3 Sb at 3.07 Å", "Sc": "3 Se at 2.76 Å and 3 Sb at 2.91 Å", "Sb": "3 Sc at 2.91 Å and 3 Y at 3.07 Å", "Se": "3 Sc at 2.76 Å and 3 Y at 2.95 Å [SeSc₃Y₃ octahedron, angles 86 to 94°]"}, "shortest_distances_of_other_pairs_Å": {"Y–Sc": 3.76}, "lowest_mixture_of_other_formulas": [{"formula": "Y6Sb5Se", "space_group": "C2/m", "share_of_atoms": 0.5, "formation_energy_eV_per_atom": -1.53, "structure_is_from": "Alexandria"}, {"formula": "ScSe", "space_group": "P6_3/mmc", "share_of_atoms": 0.333, "formation_energy_eV_per_atom": -1.866, "structure_is_by_analogy": true}, {"formula": "Sc2SbSe", "space_group": "Pnma", "share_of_atoms": 0.167, "formation_energy_eV_per_atom": -1.511, "structure_is_by_analogy": true}], "energy_above_that_mixture_meV_per_atom": 104}, "structure": {"cell": {"a": 4.025, "c": 21.189}, "sites": [["Y", "3a", 0, 0, 0], ["Sc", "3a", 0, 0, 0.1774], ["Sb", "3a", 0, 0, 0.7614], ["Se", "3a", 0, 0, 0.581]], "relaxed_in": "r²SCAN+rVV10", "before_relaxation": {"source": "a calculated one from the Alexandria database", "space_group": "R3m", "cell": {"a": 4.057, "c": 21.155}, "sites": [["Y", "3a", 0, 0, 0], ["Sc", "3a", 0, 0, 0.1791], ["Sb", "3a", 0, 0, 0.7614], ["Se", "3a", 0, 0, 0.5817]]}}, "notes_on_the_results": {"notes": ["Through its 3 Se, Y shares edges with 3 Sc, and corners with 6 Y (Y–Se–Y 86°) and 3 Sc. Through its 3 Se, Sc shares edges with 3 Y, and corners with 3 Y and 6 Sc (Sc–Se–Sc 94°). That count leaves out Sb.", "The formation energy is relative to hcp Y (ferromagnetic in r²SCAN+rVV10, unlike the real metal; the moments lower that metal by about 40 meV per Y atom), hcp Sc (ferromagnetic in r²SCAN+rVV10, unlike the real metal; the moments lower that metal by about 40 meV per Sc atom), rhombohedral Sb and trigonal Se.", "The ScSe in the mixture lies 33 meV per atom below a measured form, which is in space group Fm-3m (COD 1537916).", "The magnetic order is undecided, since a rougher run with opposed spins, which are slight within the atomic spheres, ended near or below parallel spins and wasn't followed up. DFT often gives a metal weak moments that the real one lacks, so this one's may not be real."], "on_the_method": {"known_error": "On compounds with a large volume per atom in our tests, it missed measured formation enthalpies by 0.06 eV per atom and volumes by 1.7% on average. Its competing phases and elements may have used any of our builds. Put on one zero, their energies agreed within 0.13 meV per atom in nine of ten, but about one magnetic run in fifty ended in another state."}}, "run_times": {"relaxation_and_ground_state": ["The learned potential PET-MAD, first guess at the structure, which DFT may not use (4 atoms): 13 s on 4 vCPUs (Intel Xeon).", "r²SCAN+rVV10 single point, 4 runs: from 8 s (4 atoms, 108 k-points, spin-polarised) to 25 s (8 atoms, 196 k-points, spin-polarised, light settings) on 4 vCPUs, summing to 56 s.", "r²SCAN+rVV10 single point, 2 runs (8 atoms, 196 k-points, spin-polarised, light settings): 15 to 39 s each on 16 vCPUs.", "r²SCAN+rVV10 relaxation, 3 runs (4 atoms, 5 steps): from 13 s (400 k-points, spin-polarised) to 60 s (2,704 k-points, spin-polarised) on 16 vCPUs (Intel Xeon), summing to 94 s.", "r²SCAN+rVV10 relaxation (4 atoms, 400 k-points, 5 steps): 16 s on 4 vCPUs (AMD EPYC).", "r²SCAN+rVV10 single point with band energies (4 atoms, 2,704 k-points, bands at 213 k-points, spin-polarised): 34 s on 16 vCPUs (AMD EPYC).", "r²SCAN+rVV10 single point with density of states (4 atoms, 1,372 k-points, spin-polarised): 22 s on 16 vCPUs (Intel Xeon).", "r²SCAN+rVV10+SOC single point with density of states (4 atoms, 1,372 k-points): 37 s on 16 vCPUs (AMD EPYC).", "Together these used 70 vCPU-minutes."]}}